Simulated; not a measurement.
{"formula": "MgPd2Zn2", "space_group": "P4/mbm", "property": "orbital make-up of the electronic states", "method": {"name": "r²SCAN, with Löwdin's projections of the states", "program": "our DFT code", "known_error": "In our tests on 61 crystals, our DFT code and VASP agreed within 0.05 eV on a centre and 1 point on a share nine times in ten, but another choice of orbitals often changes a share by 10 to 60% of itself, and typically moves a centre by 0.1 eV, or by 0.3 for an early metal's d and 0.7 for a metal's p."}, "notes": ["Our DFT code projects the states on free atoms' orbitals, made orthogonal by Löwdin's method, and our own script averages over energy, so counts and shares are approximate.", "A shell's centre is the mean energy of the middle 80% of its filled states, over all its element's atoms, and its marks are the means around their 10% and 90% points. Its count includes its share of the bonds, so a formally empty shell has one too.", "In our tests against measurement (in arXiv:1505.05245 and arXiv:2007.11150), r²SCAN put the d states of Zn and Cd 1.6 to 3.2 eV too high.", "Energies are from the Fermi level, and states are counted down to −12 eV, or −17 for Zn 3d. A shell may have gaps between its marks, so its centre is a mean and needn't be a level. Weight in a distant band can pull a mark far out, and the centre too.", "Densities of states are of both spins, and are converged to about 5%, except beside narrow peaks and in dips. Those at the Fermi level are averaged over about 0.1 eV, so beside a steep edge they take in its tail."], "caution": "Some of these results are doubtful; see the notes after them.", "structure": {"cell": {"a": 7.278, "c": 2.918}, "sites": [["Mg", "2a", 0, 0, 0], ["Pd", "4g", 0.1483, 0.6483, 0], ["Zn", "4h", 0.3515, 0.8515, 0.5]], "relaxed_in": "r²SCAN", "starting_structure": "a calculated one from the Alexandria database"}, "values": {"filled_shells": {"Pd 4d": {"electrons_per_atom": 9.6, "centre_eV": -3.37, "lower_mark_eV": -5.3, "upper_mark_eV": -2.2}, "Zn 3d": {"electrons_per_atom": 10.0, "centre_eV": -7.38, "lower_mark_eV": -7.7, "upper_mark_eV": -6.7}}, "states_at_the_fermi_level_per_eV_per_atom": 0.32, "mean_states_per_eV_per_atom_in_ranges_from_the_fermi_level": {"−1.5 to 0 eV": 0.29, "−0.3 to 0 eV": 0.29, "0 to 0.3 eV": 0.37, "0 to 1.5 eV": 0.28}, "shares_at_the_fermi_level_percent": {"Pd 4d": 17, "Zn 3d": 1, "the rest": 82}, "states_at_the_fermi_level_per_eV_per_atom_of_its_element": {"Pd 4d": 0.13, "Zn 3d": 0.007}}, "ground_state": {"method": "r²SCAN", "program": "our DFT code", "energy_above_hull_meV_per_atom": 85, "magnetic_order": "none"}, "notes_on_the_results": {"notes": ["Within 1.5 eV of the Fermi level the density of states, per eV and atom and averaged over about 0.1 eV, is highest (0.39) at +0.25 eV. Within 1.5 eV of the Fermi level it is lowest (0.20) at +1.25 eV.", "The rest of the states lies in shells that aren't named, such as most elements' outer s, or in no orbital, as between the atoms. At the Fermi level it is so large that the named shells are a poor description. Most metals' empty p shells aren't projected on, so their neighbours' counts and shares take in part of that weight."]}, "run_times": {"this_property": ["Our DFT code, r²SCAN single point with density of states (10 atoms, 300 k-points, 1,782-point k-mesh for the density of states): 16 s on 16 vCPUs (Intel Xeon)."]}}